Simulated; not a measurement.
{"material": "InBi on ZnO(0001)", "family": "contacts to zinc oxide and gallium oxide", "design": {"semiconductor": "ZnO", "face": "(0001)", "contact": "InBi"}, "name": "InBi on ZnO(0001)", "semiconductor": "ZnO", "semiconductor_face": "(0001)", "contact": "InBi", "contact_structure": "relaxed from COD 9008957", "contact_space_group": "P4/nmm", "spin": "none, so any magnetic order is left out", "terminating_element": null, "segregated_element": null, "method": "Periodic cells of alternating semiconductor and contact, each with two interfaces and its own orientation of the contact, which takes the strain. The learned potential PET-MAD chose each cell's endings and arrangement. Our DFT code then relaxed all but the semiconductor's middle in r²SCAN (PAW, 480 eV). A barrier joins r²SCAN's Fermi level to the bulk's HSE06 band edges through the electrostatic potential in that middle, with spin–orbit coupling in the valence edge. It is the named face's, and the interface energy is the mean of that face's and the opposite one's. The interface energy is against the bulk semiconductor and the strained contact, whose strain energy is the learned potential's, at the chemical potentials given, which are in the middle of any range that is left free, and against the pure element for any added atoms. That with no reservoir has each cell at the potentials that favour it least, of those that the two crystals allow. A relaxation has settled once its forces are under 0.12 eV/Å and the next step promises under 0.03 eV, or once they are under 0.35 eV/Å and two steps have gained under 0.03 eV.", "check_against_measurements": {"summary": "This method failed its comparison with measurements on such contacts. Against published electron barriers of 28 contacts on ZnO and β-Ga₂O₃, it was 0.57 eV off (root mean square), and 0.28 eV too low on average. The difference between two contacts was 0.75 eV off, which is worse than the 0.25 eV of predicting none, as it makes barriers vary with the metal far more than measured ones do. Compounds and interface energies are unchecked. That comparison came before the search was made to favour stoichiometric faces, and a rerun of most of its cases was still worse than predicting none. The calculated gaps of ZnO and β-Ga₂O₃ are only 2.50 and 4.19 eV, against a measured 3.35 (as quoted in Allen's thesis, University of Canterbury, 2008) and 4.88 (as quoted by Mock et al., Physical Review B 96, 245205, 2017), so hole barriers are probably too low. So these values are this method's, and aren't known to be a real contact's.", "properties": {}}, "notes": ["on this polar face the barrier is rough, as the potential's slope in the semiconductor's middle is followed in a straight line to the face", "every interface is clean and at 0 K; the search lets the outer 3 to 4 Å of each crystal mix, which for a reactive metal can take up most or all of the contact, as that may be only 11 Å thick", "the search is short and can miss the lowest arrangement, and the barriers have no image lowering or band bending", "the k-mesh is shifted to leave out the zone's centre, so states at a band's very edge aren't sampled; a negative barrier means that the Fermi level lies in the band, and its size is rough", "VASP supplied the band edges' small steps from the k-mesh to the true extrema, and the spin–orbit shift", "in choosing the cells, any more or less O than a stoichiometric face has was priced at whichever end of the semiconductor's range of chemical potentials favours it least", "the search could add or remove outer atoms, so the element that meets the contact needn't be the one that usually ends this face"], "caution": "Some of these results are doubtful; see the notes after them.", "electron_barrier_eV": -0.26, "hole_barrier_eV": 2.76, "hse06_band_gap_eV": 2.5, "interface_energy_J_per_m2": 0.89, "interface_energy_with_no_reservoir_J_per_m2": 0.9, "values_are": "means over the cells", "cells_without_a_result": 0, "barrier_standard_error_eV": 0.19, "barrier_standard_error_is": "from the 0.27 eV by which such a contact's cells usually scatter", "chemical_potentials_against_the_elements_eV": {"Zn": -1.64, "O": -1.64, "In": -0.03, "Bi": -0.03}, "cells": [{"contact_face": "(110)", "contact_strains_percent": [5.0, -5.8], "area_angstrom2": 36.3, "formula": "Bi7In11O36Zn36", "electron_barrier_eV": -0.24, "hole_barrier_eV": 2.74, "interface_energy_J_per_m2": 0.87, "rough_electron_barrier_at_the_opposite_face_eV": 0.41, "k_mesh": [6, 4, 1], "largest_force_eV_per_angstrom": 0.101, "relaxation_settled": true, "thickest_mixed_layer_angstrom": 0.0, "contact_atoms": 18, "contact_atoms_over_3.6_angstrom_from_the_semiconductors": 12, "structure_from_the_learned_potential": {"lattice_angstrom": [[0.0, 5.61, 0.0], [-6.478, 0.0, 0.0], [-0.247, -2.37, 38.85]], "species": ["Bi", "Bi", "In", "In", "In", "In", "O", "O", "O", "O", "Zn", "Zn", "Zn", "Zn", "O", "O", "O", "O", "Zn", "Zn", "Zn", "Zn", "O", "O", "O", "O", "Zn", "Zn", "Zn", "Zn", "O", "O", "O", "O", "Zn", "Zn", "Zn", "Zn", "O", "O", "O", "O", "Zn", "Zn", "Zn", "Zn", "O", "O", "O", "O", "Zn", "Zn", "Zn", "Zn", "O", "O", "O", "O", "Zn", "Zn", "Zn", "Zn", "Zn", "O", "Zn", "Zn", "Zn", "O", "O", "O", "O", "O", "Zn", "O", "Zn", "Zn", "Zn", "O", "In", "Bi", "In", "In", "Bi", "Bi", "In", "In", "Bi", "Bi", "In", "In"], "cartesian_positions_angstrom": [[-4.85, 3.137, -16.063], [-1.634, 4.633, -15.271], [-3.392, 0.114, -13.029], [-4.865, 2.867, -12.971], [-6.328, 5.717, -13.025], [-1.617, 2.601, -12.923], [-4.858, 2.805, -10.748], [-3.232, 5.61, -10.81], [-0.005, 5.611, -10.804], [-1.619, 2.808, -10.724], [-4.857, 4.681, -10.124], [-3.244, 1.861, -10.103], [-1.619, 4.686, -10.134], [-6.472, 1.862, -10.101], [-4.856, 4.68, -8.164], [-3.239, 1.867, -8.148], [-1.618, 4.68, -8.168], [-6.475, 1.867, -8.146], [-6.478, 5.606, -7.504], [-1.619, 2.81, -7.512], [-3.236, 5.606, -7.503], [-4.857, 2.809, -7.507], [-3.239, 0.001, -5.542], [-4.858, 2.808, -5.543], [-0.0, 0.001, -5.542], [-1.62, 2.808, -5.547], [-4.859, 4.675, -4.897], [-0.001, 1.871, -4.899], [-1.62, 4.674, -4.897], [-3.239, 1.871, -4.899], [-4.858, 4.675, -2.929], [0.0, 1.87, -2.929], [-1.619, 4.675, -2.929], [-3.239, 1.87, -2.929], [-3.239, 0.0, -2.296], [-4.858, 2.805, -2.296], [0.0, 0.0, -2.296], [-1.619, 2.805, -2.296], [-3.239, 0.0, -0.316], [-4.858, 2.805, -0.316], [0.0, 0.0, -0.316], [-1.619, 2.805, -0.316], [-4.858, 4.675, 0.316], [0.0, 1.87, 0.316], [-1.619, 4.675, 0.316], [-3.239, 1.87, 0.316], [-4.858, 4.675, 2.296], [0.0, 1.87, 2.296], [-1.619, 4.675, 2.296], [-3.239, 1.87, 2.296], [-3.239, 0.0, 2.929], [-4.858, 2.805, 2.929], [0.0, 0.0, 2.929], [-1.619, 2.805, 2.929], [-3.242, 0.002, 4.927], [-4.859, 2.803, 4.926], [0.0, 0.002, 4.924], [-1.618, 2.802, 4.911], [-4.862, 4.671, 5.52], [-0.006, 1.873, 5.518], [-1.62, 4.665, 5.503], [-3.233, 1.875, 5.516], [-4.857, 2.772, 8.083], [-1.62, 4.65, 7.498], [-6.509, 5.618, 8.071], [-1.614, 2.817, 8.188], [-3.22, 5.616, 8.043], [-6.496, 1.882, 7.524], [-3.215, 1.887, 7.522], [-4.867, 4.666, 7.535], [-1.609, 2.829, 10.223], [-6.5, 5.605, 10.073], [-6.476, 1.829, 10.828], [-3.249, 5.603, 10.038], [-4.872, 4.668, 10.39], [-3.233, 1.827, 10.769], [-1.64, 4.702, 10.87], [-4.85, 2.773, 10.12], [-5.014, 1.73, 13.278], [-1.806, 0.622, 13.146], [-3.513, 4.134, 14.567], [-0.149, 4.087, 14.598], [-5.092, 0.758, 16.21], [-1.864, 2.339, 16.585], [-0.178, 4.399, 18.062], [-3.549, 4.392, 18.053], [-1.867, 0.741, 19.616], [-5.115, 2.345, 19.98], [-3.383, 4.303, 21.556], [-0.36, 4.309, 21.57]]}, "structure_relaxed_in_r2scan": {"lattice_angstrom": [[0.0, 5.61, 0.0], [-6.478, 0.0, 0.0], [-0.278, -2.149, 39.151]], "species": ["Bi", "Bi", "In", "In", "In", "In", "O", "O", "O", "O", "Zn", "Zn", "Zn", "Zn", "O", "O", "O", "O", "Zn", "Zn", "Zn", "Zn", "O", "O", "O", "O", "Zn", "Zn", "Zn", "Zn", "O", "O", "O", "O", "Zn", "Zn", "Zn", "Zn", "O", "O", "O", "O", "Zn", "Zn", "Zn", "Zn", "O", "O", "O", "O", "Zn", "Zn", "Zn", "Zn", "O", "O", "O", "O", "Zn", "Zn", "Zn", "Zn", "Zn", "O", "Zn", "Zn", "Zn", "O", "O", "O", "O", "O", "Zn", "O", "Zn", "Zn", "Zn", "O", "In", "Bi", "In", "In", "Bi", "Bi", "In", "In", "Bi", "Bi", "In", "In"], "cartesian_positions_angstrom": [[-4.862, 2.787, -16.331], [-1.627, 4.731, -15.631], [-3.259, 0.046, -13.017], [-4.858, 2.991, -13.045], [-6.459, 5.645, -13.015], [-1.615, 2.642, -12.846], [-4.858, 2.826, -10.75], [-3.248, 5.632, -10.738], [0.008, 5.632, -10.738], [-1.619, 2.834, -10.641], [-4.858, 4.686, -10.111], [-3.262, 1.886, -10.096], [-1.62, 4.727, -10.105], [-6.454, 1.886, -10.095], [-4.858, 4.686, -8.128], [-3.244, 1.881, -8.118], [-1.619, 4.696, -8.121], [-6.472, 1.881, -8.118], [-6.475, 5.621, -7.504], [-1.619, 2.82, -7.522], [-3.242, 5.621, -7.505], [-4.858, 2.821, -7.499], [-3.239, 0.006, -5.523], [-4.858, 2.811, -5.519], [0.0, 0.006, -5.523], [-1.619, 2.811, -5.534], [-4.858, 4.682, -4.907], [-0.003, 1.877, -4.91], [-1.62, 4.678, -4.911], [-3.236, 1.877, -4.91], [-4.858, 4.675, -2.929], [0.0, 1.87, -2.929], [-1.619, 4.675, -2.929], [-3.239, 1.87, -2.929], [-3.239, 0.0, -2.296], [-4.858, 2.805, -2.296], [0.0, 0.0, -2.296], [-1.619, 2.805, -2.296], [-3.239, 0.0, -0.316], [-4.858, 2.805, -0.316], [0.0, 0.0, -0.316], [-1.619, 2.805, -0.316], [-4.858, 4.675, 0.316], [0.0, 1.87, 0.316], [-1.619, 4.675, 0.316], [-3.239, 1.87, 0.316], [-4.858, 4.675, 2.296], [0.0, 1.87, 2.296], [-1.619, 4.675, 2.296], [-3.239, 1.87, 2.296], [-3.239, 0.0, 2.929], [-4.858, 2.805, 2.929], [0.0, 0.0, 2.929], [-1.619, 2.805, 2.929], [-3.232, -0.012, 4.911], [-4.849, 2.791, 4.91], [0.006, -0.008, 4.906], [-1.607, 2.792, 4.894], [-4.856, 4.663, 5.53], [0.002, 1.862, 5.534], [-1.609, 4.654, 5.522], [-3.22, 1.865, 5.527], [-4.832, 2.754, 8.1], [-1.598, 4.626, 7.495], [-6.492, 5.6, 8.121], [-1.588, 2.793, 8.229], [-3.204, 5.591, 8.069], [-6.475, 1.858, 7.512], [-3.186, 1.865, 7.504], [-4.856, 4.651, 7.513], [-1.558, 2.777, 10.228], [-6.474, 5.579, 10.103], [-6.401, 1.804, 10.903], [-3.221, 5.566, 10.037], [-4.844, 4.635, 10.434], [-3.195, 1.788, 10.776], [-1.614, 4.652, 10.904], [-4.791, 2.745, 10.09], [-5.181, 2.026, 13.379], [-1.916, 0.524, 13.186], [-3.607, 4.236, 14.719], [-0.22, 4.249, 14.782], [-5.155, 0.796, 16.286], [-1.91, 2.431, 16.53], [-0.194, 4.397, 18.095], [-3.612, 4.394, 18.079], [-1.909, 0.658, 19.686], [-5.139, 2.33, 20.187], [-3.407, 4.29, 21.552], [-0.397, 4.289, 21.552]]}}, {"contact_face": "(100)", "contact_strains_percent": [5.0, -0.1], "area_angstrom2": 54.5, "formula": "Bi15In17O54Zn54", "electron_barrier_eV": -0.27, "hole_barrier_eV": 2.77, "interface_energy_J_per_m2": 0.9, "rough_electron_barrier_at_the_opposite_face_eV": 0.49, "k_mesh": [6, 4, 1], "largest_force_eV_per_angstrom": 0.077, "relaxation_settled": true, "thickest_mixed_layer_angstrom": 0.0, "contact_atoms": 32, "contact_atoms_over_3.6_angstrom_from_the_semiconductors": 21, "structure_from_the_learned_potential": {"lattice_angstrom": [[0.0, 5.61, 0.0], [-9.716, 0.0, 0.0], [1.998, -3.506, 42.016]], "species": ["Bi", "Bi", "In", "In", "Bi", "Bi", "In", "In", "In", "In", "O", "O", "O", "O", "O", "O", "Zn", "Zn", "Zn", "Zn", "Zn", "Zn", "O", "O", "O", "O", "O", "O", "Zn", "Zn", "Zn", "Zn", "Zn", "Zn", "O", "O", "O", "O", "O", "O", "Zn", "Zn", "Zn", "Zn", "Zn", "Zn", "O", "O", "O", "O", "O", "O", "Zn", "Zn", "Zn", "Zn", "Zn", "Zn", "O", "O", "O", "O", "O", "O", "Zn", "Zn", "Zn", "Zn", "Zn", "Zn", "O", "O", "O", "O", "O", "O", "Zn", "Zn", "Zn", "Zn", "Zn", "Zn", "O", "O", "O", "O", "O", "O", "Zn", "Zn", "Zn", "Zn", "Zn", "Zn", "Zn", "Zn", "O", "O", "Zn", "O", "O", "Zn", "Zn", "O", "O", "Zn", "O", "Zn", "Zn", "O", "Zn", "O", "Zn", "O", "O", "Zn", "O", "Zn", "In", "In", "Bi", "Bi", "Bi", "In", "In", "In", "Bi", "Bi", "Bi", "Bi", "In", "In", "In", "In", "Bi", "Bi", "Bi", "Bi", "In", "In"], "cartesian_positions_angstrom": [[-9.222, 0.157, -16.252], [-4.36, 0.082, -16.297], [-6.767, 3.816, -16.116], [-1.866, 3.869, -15.925], [-7.825, 2.92, -13.413], [-3.459, -0.011, -13.213], [-1.478, 2.695, -13.115], [-0.053, 5.599, -13.007], [-4.768, 2.811, -12.894], [-6.576, 0.094, -12.853], [-1.615, 2.797, -10.897], [-0.003, 5.601, -10.786], [-3.246, 5.611, -10.761], [-4.846, 2.813, -10.71], [-6.486, 0.018, -10.682], [-8.091, 2.808, -10.734], [-1.63, 4.654, -10.162], [-9.696, 1.877, -10.16], [-3.202, 1.86, -10.123], [-4.848, 4.694, -10.076], [-8.119, 4.644, -10.101], [-6.505, 1.909, -10.071], [-1.619, 4.667, -8.192], [-3.224, 1.874, -8.162], [-0.011, 1.87, -8.182], [-4.854, 4.676, -8.121], [-8.103, 4.679, -8.135], [-6.471, 1.873, -8.112], [-8.111, 2.802, -7.509], [-3.223, 5.611, -7.513], [-0.012, 5.616, -7.523], [-4.844, 2.8, -7.497], [-1.61, 2.81, -7.51], [-6.484, 5.607, -7.495], [-6.479, 0.0, -5.527], [-8.102, 2.805, -5.539], [-3.234, 0.002, -5.546], [-4.853, 2.806, -5.531], [-0.006, 0.003, -5.552], [-1.618, 2.808, -5.545], [-8.103, 4.675, -4.903], [-0.002, 1.867, -4.9], [-4.855, 4.678, -4.901], [-6.479, 1.873, -4.902], [-1.618, 4.675, -4.9], [-3.235, 1.869, -4.899], [-8.097, 4.675, -2.929], [0.0, 1.87, -2.929], [-4.858, 4.675, -2.929], [-6.478, 1.87, -2.929], [-1.619, 4.675, -2.929], [-3.239, 1.87, -2.929], [-6.478, 0.0, -2.296], [-8.097, 2.805, -2.296], [-3.239, 0.0, -2.296], [-4.858, 2.805, -2.296], [0.0, 0.0, -2.296], [-1.619, 2.805, -2.296], [-6.478, 0.0, -0.316], [-8.097, 2.805, -0.316], [-3.239, 0.0, -0.316], [-4.858, 2.805, -0.316], [0.0, 0.0, -0.316], [-1.619, 2.805, -0.316], [-8.097, 4.675, 0.316], [0.0, 1.87, 0.316], [-4.858, 4.675, 0.316], [-6.478, 1.87, 0.316], [-1.619, 4.675, 0.316], [-3.239, 1.87, 0.316], [-8.097, 4.675, 2.296], [0.0, 1.87, 2.296], [-4.858, 4.675, 2.296], [-6.478, 1.87, 2.296], [-1.619, 4.675, 2.296], [-3.239, 1.87, 2.296], [-6.478, 0.0, 2.929], [-8.097, 2.805, 2.929], [-3.239, 0.0, 2.929], [-4.858, 2.805, 2.929], [0.0, 0.0, 2.929], [-1.619, 2.805, 2.929], [-6.473, 0.004, 4.916], [-8.089, 2.804, 4.915], [-3.244, -0.002, 4.926], [-4.867, 2.81, 4.918], [-0.001, -0.004, 4.924], [-1.628, 2.808, 4.927], [-8.086, 4.673, 5.509], [0.005, 1.874, 5.495], [-4.867, 4.67, 5.532], [-6.475, 1.866, 5.535], [-1.626, 4.679, 5.523], [-3.255, 1.87, 5.512], [-3.276, 5.618, 8.096], [-4.876, 2.804, 8.157], [-9.707, 1.886, 7.495], [-8.076, 4.674, 7.503], [-1.63, 2.785, 8.042], [-1.63, 4.69, 7.54], [-3.268, 1.87, 7.517], [-9.684, 0.012, 8.047], [-6.48, 5.607, 8.158], [-4.874, 4.662, 7.533], [-6.47, 1.856, 7.531], [-8.084, 2.81, 8.11], [-1.647, 2.797, 10.054], [-1.603, 4.679, 10.396], [-3.239, 1.878, 10.756], [-9.693, 0.007, 10.056], [-4.875, 4.676, 10.821], [-6.475, 5.609, 10.161], [-6.5, 1.867, 10.806], [-8.083, 2.812, 10.094], [-3.262, 5.612, 10.137], [0.005, 1.88, 10.712], [-4.872, 2.805, 10.169], [-8.106, 4.667, 10.804], [-1.716, 4.499, 14.52], [-3.307, 1.65, 13.515], [-0.223, 1.914, 13.364], [-8.221, 4.644, 13.546], [-4.778, 4.445, 13.625], [-6.631, 1.796, 13.603], [-9.594, 0.173, 16.465], [-4.919, 0.233, 16.364], [-2.497, 2.062, 16.57], [-7.272, 2.112, 16.587], [-9.563, 3.839, 18.977], [-4.604, 3.752, 18.616], [-2.279, 0.082, 18.907], [-7.121, 0.038, 18.875], [-9.605, 0.195, 21.319], [-4.772, 0.162, 21.145], [-2.374, 2.094, 21.159], [-7.223, 2.114, 21.121], [-9.422, 3.822, 23.849], [-4.71, 3.89, 23.572], [-2.226, 0.071, 23.542], [-7.127, 0.237, 23.545]]}, "structure_relaxed_in_r2scan": {"lattice_angstrom": [[0.0, 5.61, 0.0], [-9.716, 0.0, 0.0], [1.483, -3.8, 42.081]], "species": ["Bi", "Bi", "In", "In", "Bi", "Bi", "In", "In", "In", "In", "O", "O", "O", "O", "O", "O", "Zn", "Zn", "Zn", "Zn", "Zn", "Zn", "O", "O", "O", "O", "O", "O", "Zn", "Zn", "Zn", "Zn", "Zn", "Zn", "O", "O", "O", "O", "O", "O", "Zn", "Zn", "Zn", "Zn", "Zn", "Zn", "O", "O", "O", "O", "O", "O", "Zn", "Zn", "Zn", "Zn", "Zn", "Zn", "O", "O", "O", "O", "O", "O", "Zn", "Zn", "Zn", "Zn", "Zn", "Zn", "O", "O", "O", "O", "O", "O", "Zn", "Zn", "Zn", "Zn", "Zn", "Zn", "O", "O", "O", "O", "O", "O", "Zn", "Zn", "Zn", "Zn", "Zn", "Zn", "Zn", "Zn", "O", "O", "Zn", "O", "O", "Zn", "Zn", "O", "O", "Zn", "O", "Zn", "Zn", "O", "Zn", "O", "Zn", "O", "O", "Zn", "O", "Zn", "In", "In", "Bi", "Bi", "Bi", "In", "In", "In", "Bi", "Bi", "Bi", "Bi", "In", "In", "In", "In", "Bi", "Bi", "Bi", "Bi", "In", "In"], "cartesian_positions_angstrom": [[-8.682, 0.177, -15.919], [-3.65, 0.367, -16.245], [-6.05, 4.219, -16.244], [-1.447, 3.826, -15.959], [-7.888, 3.163, -14.004], [-3.348, -0.076, -13.16], [-1.475, 2.712, -13.086], [-0.103, 5.648, -12.936], [-4.85, 2.77, -12.936], [-6.655, 0.232, -12.812], [-1.628, 2.798, -10.868], [-0.016, 5.59, -10.745], [-3.25, 5.596, -10.67], [-4.876, 2.804, -10.739], [-6.49, 0.008, -10.647], [-8.107, 2.797, -10.72], [-1.636, 4.644, -10.118], [-9.694, 1.883, -10.157], [-3.233, 1.864, -10.131], [-4.866, 4.674, -10.07], [-8.117, 4.613, -10.112], [-6.535, 1.912, -10.074], [-1.625, 4.658, -8.144], [-3.24, 1.877, -8.153], [-0.025, 1.863, -8.162], [-4.868, 4.666, -8.1], [-8.114, 4.673, -8.121], [-6.482, 1.87, -8.096], [-8.123, 2.799, -7.52], [-3.239, 5.612, -7.526], [-0.013, 5.612, -7.521], [-4.859, 2.794, -7.496], [-1.623, 2.798, -7.504], [-6.497, 5.603, -7.505], [-6.485, -0.005, -5.521], [-8.108, 2.8, -5.533], [-3.24, -0.002, -5.54], [-4.859, 2.799, -5.517], [-0.009, -0.003, -5.536], [-1.624, 2.8, -5.528], [-8.106, 4.669, -4.912], [-0.005, 1.863, -4.908], [-4.861, 4.674, -4.913], [-6.487, 1.868, -4.913], [-1.625, 4.672, -4.91], [-3.242, 1.862, -4.907], [-8.097, 4.675, -2.929], [0.0, 1.87, -2.929], [-4.858, 4.675, -2.929], [-6.478, 1.87, -2.929], [-1.619, 4.675, -2.929], [-3.239, 1.87, -2.929], [-6.478, 0.0, -2.296], [-8.097, 2.805, -2.296], [-3.239, 0.0, -2.296], [-4.858, 2.805, -2.296], [0.0, 0.0, -2.296], [-1.619, 2.805, -2.296], [-6.478, 0.0, -0.316], [-8.097, 2.805, -0.316], [-3.239, 0.0, -0.316], [-4.858, 2.805, -0.316], [0.0, 0.0, -0.316], [-1.619, 2.805, -0.316], [-8.097, 4.675, 0.316], [0.0, 1.87, 0.316], [-4.858, 4.675, 0.316], [-6.478, 1.87, 0.316], [-1.619, 4.675, 0.316], [-3.239, 1.87, 0.316], [-8.097, 4.675, 2.296], [0.0, 1.87, 2.296], [-4.858, 4.675, 2.296], [-6.478, 1.87, 2.296], [-1.619, 4.675, 2.296], [-3.239, 1.87, 2.296], [-6.478, 0.0, 2.929], [-8.097, 2.805, 2.929], [-3.239, 0.0, 2.929], [-4.858, 2.805, 2.929], [0.0, 0.0, 2.929], [-1.619, 2.805, 2.929], [-6.483, 0.0, 4.903], [-8.096, 2.8, 4.905], [-3.249, -0.01, 4.915], [-4.873, 2.802, 4.904], [-0.01, -0.008, 4.914], [-1.628, 2.805, 4.915], [-8.094, 4.669, 5.524], [0.002, 1.871, 5.516], [-4.877, 4.667, 5.536], [-6.483, 1.862, 5.547], [-1.629, 4.674, 5.545], [-3.258, 1.868, 5.513], [-3.299, 5.62, 8.105], [-4.885, 2.802, 8.177], [-9.71, 1.88, 7.497], [-8.09, 4.669, 7.499], [-1.639, 2.765, 8.082], [-1.638, 4.68, 7.546], [-3.276, 1.871, 7.494], [-9.688, 0.011, 8.09], [-6.496, 5.607, 8.192], [-4.896, 4.662, 7.515], [-6.485, 1.853, 7.522], [-8.087, 2.811, 8.158], [-1.658, 2.772, 10.077], [-1.636, 4.664, 10.372], [-3.271, 1.861, 10.83], [-9.717, -0.001, 10.086], [-4.89, 4.673, 10.84], [-6.502, 5.604, 10.17], [-6.492, 1.864, 10.864], [-8.082, 2.818, 10.123], [-3.286, 5.605, 10.109], [-0.001, 1.878, 10.774], [-4.874, 2.804, 10.153], [-8.128, 4.669, 10.866], [-1.602, 4.558, 14.564], [-3.027, 1.638, 13.488], [0.078, 1.992, 13.438], [-8.161, 4.746, 13.67], [-4.721, 4.394, 13.634], [-6.445, 1.775, 13.599], [-9.305, 0.524, 16.418], [-4.67, 0.146, 16.409], [-2.303, 2.096, 16.578], [-6.826, 2.278, 16.617], [-9.4, 4.001, 18.711], [-4.517, 3.837, 18.784], [-2.145, 0.167, 18.977], [-6.937, 0.206, 18.875], [-9.365, 0.214, 21.189], [-4.56, 0.233, 21.216], [-2.063, 2.148, 21.375], [-6.954, 2.211, 21.268], [-9.326, 3.752, 23.666], [-4.655, 3.917, 23.61], [-2.081, 0.01, 23.52], [-7.077, 0.236, 23.564]]}}], "notes_on_the_results": {"notes": ["at electron barriers under 0.37 eV the Fermi level is inside r²SCAN's own conduction band, whose electrons may hold the barrier up"]}, "run_times": ["structure search with the learned potential PET-MAD, 2 runs (90 to 140 atoms): 425 to 580 s each on 16 vCPUs (AMD EPYC).", "r²SCAN relaxation in our DFT code, 2 runs (90 to 140 atoms): 70 to 278 s each on 16 vCPUs (AMD EPYC).", "r²SCAN single point in our DFT code (90 atoms): 315 s on 16 vCPUs (Intel Xeon).", "r²SCAN single point in our DFT code (140 atoms): 188 s on 16 vCPUs (AMD EPYC)."]}